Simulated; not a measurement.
{"formula": "HfTiFe2Co2Al2", "space_group": "P-4m2", "property": "relaxed structure and formation energy", "method": {"name": "r²SCAN", "program": "dft", "known_error": "On alloys and other crystals with few anions or none in our tests, it missed measured formation enthalpies by 0.05 eV per atom and volumes by 1.5% on average. Its competing phases and elements may have used any of our builds. Put on one zero, their energies agreed within 0.13 meV per atom in nine of ten, but about one magnetic run in fifty ended in another state."}, "notes": ["A learned potential took the relaxation's first steps, and DFT finished it. No distortion of lower symmetry was looked for, except any that an order of spins or orbitals brings, so the crystal may be unstable against one.", "The values with spin–orbit coupling rest on a further run, with no atom moved. All the others leave it out.", "The hull is built from a list of measured and predicted phases of these elements, in the same method. Most of those were relaxed by a learned potential and then loosely by DFT, which in a few left the potential's cell as it was.", "In our tests the cohesive energies of 22 transition metals missed by 0.4 eV per atom on average, and a compound carries its elements' errors in proportion.", "A label such as Al1 counts that element's sites, in the structure's order.", "Our list of phases has no other structure of this formula, so none was compared.", "r²SCAN puts the magnetic metals Cr, Fe and Co too low in energy beside many of their compounds, so one that has been made can seem unstable, most of all where that element is among its competing phases. In our tests, the formation energies of CoSb, Co₂P, Zr₂Co, HfCo₂, FeGe, FeSi and Cr₃Si lay about 0.1 to 0.2 eV per atom above measured ones, but those of Pt's alloys with Cr or Fe (CrPt₃, FePt, FePt₃ and Fe₃Pt) lay about as far below.", "In an intermetallic compound, boride, carbide or silicide of a transition metal, the gap in r²SCAN can be too wide as well as too narrow."], "caution": "Some of these results are doubtful; see the notes after them.", "values": {"formation_energy_eV_per_atom": -0.41, "energy_above_hull_meV_per_atom": 56, "cohesive_energy_eV_per_atom": 5.04, "band_gap_eV": 0.41, "gap_is_direct": true, "least_direct_gap_eV": 0.41, "density_g_per_cm3": 8.38, "volume_Å3_per_atom": 12.63, "magnetic_order": "none", "formation_energy_with_spin_orbit_eV_per_atom": -0.414, "band_gap_with_spin_orbit_eV": 0.4, "least_direct_gap_with_spin_orbit_eV": 0.4, "dimensions_of_bonding": 3, "is_polar": false, "nearest_neighbours_Å": {"Co–Al": 2.51, "Fe–Al": 2.51, "Ti–Co": 2.51, "Ti–Fe": 2.51, "Hf–Co": 2.57}, "neighbours": {"Hf": "4 Co at 2.57 Å, 4 Fe at 2.58 Å and 6 Al (4 at 2.93 and 2 at 2.94 Å)", "Ti": "4 Fe at 2.51 Å, 4 Co at 2.51 Å and 6 Al (4 at 2.93 and 2 at 2.94 Å)", "Fe": "2 Ti at 2.51 Å, 4 Al (2 at 2.51 and 2 at 2.58 Å), 2 Hf at 2.58 Å and 5 Co (1 at 2.83 and 4 at 2.93 Å)", "Co": "2 Ti at 2.51 Å, 4 Al (2 at 2.51 and 2 at 2.57 Å), 2 Hf at 2.57 Å and 5 Fe (1 at 2.83 and 4 at 2.93 Å)", "Al1": "4 Co at 2.57 Å, 4 Fe at 2.58 Å, 4 Hf at 2.93 Å and 2 Ti at 2.94 Å", "Al2": "4 Fe at 2.51 Å, 4 Co at 2.51 Å, 4 Ti at 2.93 Å and 2 Hf at 2.94 Å"}, "lowest_mixture_of_other_formulas": [{"formula": "Co2TiAl", "space_group": "Fm-3m", "share_of_atoms": 0.5, "formation_energy_eV_per_atom": -0.604, "structure_is_from": "the Materials Project"}, {"formula": "Hf2Fe3Al", "space_group": "P6_3/mmc", "share_of_atoms": 0.346, "formation_energy_eV_per_atom": -0.335, "structure_is_by_analogy": true}, {"formula": "HfFe6Al6", "space_group": "Immm", "share_of_atoms": 0.125, "formation_energy_eV_per_atom": -0.33, "structure_is_from": "the Materials Project"}, {"formula": "Fe2Al", "space_group": "P-3m1", "share_of_atoms": 0.029, "formation_energy_eV_per_atom": -0.227, "structure_is_from": "Alexandria"}], "energy_above_that_mixture_meV_per_atom": 56}, "structure": {"cell": {"a": 4.146, "c": 5.877}, "sites": [["Hf", "1a", 0, 0, 0], ["Ti", "1c", 0.5, 0.5, 0.5], ["Fe", "2g", 0, 0.5, 0.2602], ["Co", "2g", 0, 0.5, 0.7412], ["Al", "1b", 0.5, 0.5, 0], ["Al", "1d", 0, 0, 0.5]], "relaxed_in": "r²SCAN", "before_relaxation": {"source": "a calculated one from the Open Quantum Materials Database", "space_group": "P-4m2", "cell": {"a": 4.174, "c": 5.908}, "sites": [["Hf", "1a", 0, 0, 0], ["Ti", "1c", 0.5, 0.5, 0.5], ["Fe", "2g", 0, 0.5, 0.2616], ["Co", "2g", 0, 0.5, 0.7412], ["Al", "1b", 0.5, 0.5, 0], ["Al", "1d", 0, 0, 0.5]]}}, "notes_on_the_results": {"notes": ["With a gap as narrow as this crystal's, r²SCAN can put the wrong valley lowest, as it does in Ge.", "The formation energy is relative to hcp Hf, ω-Ti (lower in r²SCAN than its usual form), ferromagnetic bcc Fe, ferromagnetic fcc Co (lower in r²SCAN than its usual form) and fcc Al.", "No lower state came from starting with parallel or opposed spins.", "The band gap is direct, at Γ."]}, "run_times": {"relaxation_and_ground_state": ["The learned potential PET-OMat, first guess at the structure, which DFT may not use (8 atoms): 23 s on 4 vCPUs (AMD EPYC).", "r²SCAN single point (8 atoms, 96 k-points, spin-polarised): 18 s on 4 vCPUs (AMD EPYC).", "r²SCAN relaxation (8 atoms, 245 k-points, 5 steps): 18 s on 4 vCPUs (AMD EPYC).", "r²SCAN single point, 7 runs: from 7 s (8 atoms, 245 k-points, light settings) to 56 s (16 atoms, 196 k-points, spin-polarised, light settings) on 4 vCPUs (AMD EPYC), summing to 3.0 min.", "r²SCAN single point (16 atoms, 200 k-points, spin-polarised, light settings): 23 s on 16 vCPUs (AMD EPYC).", "r²SCAN single point, 2 runs (8 atoms, spin-polarised, light settings): 61 s (400 k-points) and 62 s (392 k-points) on 4 vCPUs (AMD EPYC).", "r²SCAN relaxation, 2 runs (8 atoms, 360 k-points, spin-polarised, 11 steps): 42 to 46 s each on 16 vCPUs (AMD EPYC).", "r²SCAN single point with band energies, 2 runs (8 atoms, 216 k-points): 9 s (bands at 23 k-points) and 23 s (bands at 139 k-points) on 4 vCPUs (AMD EPYC).", "r²SCAN+SOC single point with band energies (8 atoms, 108 k-points, bands at 10 k-points): 21 s on 4 vCPUs (AMD EPYC).", "Together these used 57 vCPU-minutes."]}}